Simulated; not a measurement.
{"formula": "CrPO4", "space_group": "Pnma", "property": "Bader charges", "method": {"name": "r²SCAN+U (U = 1 eV on Cr), with Bader's analysis of the density", "program": "our DFT code", "known_error": "In our tests on over 100 crystals, our DFT code's and VASP's mean charges of an element differed by 0.01 e in the median, and by about 0.3 e at most, in perchlorates, where our DFT code's match a calculation with all the electrons."}, "notes": ["A Bader charge is not an oxidation state: in a salt it's usually smaller, and in an alloy it also counts how the atoms share the space.", "Our own script averages the atoms' charges, and gives any maximum of the density on a bond between two like atoms of a non-metal or metalloid to those atoms.", "The remaining notes are on the crystal's structure and ground state.", "In our tests on oxides, the gap in r²SCAN with a U missed measured ones by 0.5 eV on average, and was about as often too wide as too narrow.", "r²SCAN+U can choose the wrong magnetic order, or give one to a crystal that really has none."], "caution": "The crystal's structure or ground state is in some doubt; see the notes after the results.", "values": {"mean_charges_e": {"Cr": 1.97, "P": 3.87, "O": -1.46}, "mean_basin_volumes_Å3": {"Cr": 7.9, "P": 2.7, "O": 13.4}}, "structure": {"cell": {"a": 9.739, "b": 5.619, "c": 4.694}, "sites": [["Cr", "4c", 0.2307, 0.25, 0.0521], ["P", "4c", 0.4127, 0.25, 0.6146], ["O", "4c", 0.0642, 0.25, 0.8202], ["O", "4c", 0.3884, 0.25, 0.2975], ["O", "8d", 0.1646, 0.5388, 0.2685]], "relaxed_in": "r²SCAN+U (U = 1 eV on Cr)", "starting_structure": "a calculated one from the Alexandria database"}, "ground_state": {"method": "r²SCAN+U", "program": "our DFT code", "energy_above_hull_meV_per_atom": 28, "magnetic_order": "ferromagnetic", "kind_of_order_is_decided_in_this_method": false}, "notes_on_the_results": {"notes": ["The remaining notes are on the crystal's structure and ground state.", "The crystal lies 28 meV per atom above another structure of this formula, a measured one (COD 1544344) in space group Imma.", "The magnetic order is undecided, since the lowest states are too close to rank with confidence.", "The gap depends on the order: in r²SCAN+U and on the same k-points, another state, with opposed spins and no net moment, has a gap that is 0.15 eV wider."]}, "run_times": {"this_property": ["Our DFT code, r²SCAN+U single point with Bader charges (24 atoms, 144 k-points, spin-polarised): 24 s on 16 vCPUs (AMD EPYC)."]}}